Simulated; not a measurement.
{"material": "amorphous Si₅₉B₄₁ oxide", "family": "silicate glasses and oxynitrides", "design": {"base": "Si", "second": "B", "second_percent": 41, "third": null, "third_percent": 0, "fourth": null, "fourth_percent": 0, "nitrogen": 0}, "nominal_atomic_percent": {"B": 14.67, "O": 64.22, "Si": 21.11}, "method": "One cell of this glass, which learned potentials quenched from the melt and DFT then relaxed. One cell's values scatter about the glass's. Springs kept the hot anions from pairing. So fast a quench leaves more disorder than a real glass has, and the composition may really crystallise or unmix. VASP then calculated the cells in r²SCAN+rVV10 at one k-point, without spin. A cell counts as relaxed if no force is over 0.15 eV/Å. A learned potential proposes how the ions follow a strain or a field, and directions in which it slides are pinned. That can leave one cell's modulus a fifth too high. The moduli are Voigt's averages, an upper bound. Neighbours are counted within 1.32 times the cation's usual distance to its three nearest anions, and their means are over the cations. The mean bond length averages each kind of bond's median. The formation energy is from the elements' crystals and molecules, whose runs had their own cutoff and k-meshes, with no correction. The electrons' responses are plain r²SCAN's. The spectrum is of independent electrons on a finer mesh, with the empty bands raised by HSE06's shift. Tauc's line is fitted where α is 30,000 to 200,000 per cm, and no gap is given where it ends well below the cells' lowest transitions. The index is at 633 nm, from ε∞ in a finite field, with that spectrum's dispersion.", "check_against_measurements": {"summary": "Against measurements on dense films and bulk glasses of oxides and oxynitrides, this method's mean error, and its root-mean-square error in a change, were: density 1% low and 5% (45 cases); Young's modulus 18% low and 21% (29 cases); index 1% high and 3% (34 cases); dielectric constant κ 3% low and 37% (76 cases); Tauc gap 13% low and 23% (31 cases, and 1 with no value). Over amorphous materials of all sorts, they were 1% high and 2% for 50 bond lengths, and 1% high and 13% for 53 coordination numbers. No formation energy or thermal conductivity was compared.", "properties": {"density": {"bar": "met", "least_change_taken_as_resolved": "12%"}, "Young's modulus": {"bar": "missed, with an error in a change of 21% (23% among films), against a bar of 11% and 64% for predicting no change", "least_change_taken_as_resolved": "26%"}, "refractive index": {"bar": "missed, with an error in a change of 4.1% among films, against a bar of 3.5% and 19% for predicting no change", "least_change_taken_as_resolved": "7%"}, "dielectric constant κ": {"bar": "missed, with an error in a change of 37% (45% among films), against a bar of 15% and 90% for predicting no change", "least_change_taken_as_resolved": "57%"}, "Tauc gap": {"bar": "missed, with an error in a change of 23%, against a bar of 9% and 39% for predicting no change", "least_change_taken_as_resolved": "26%"}, "mean bond length": {"bar": "missed, with an error in a change of 2.7% among films, against a bar of 2% and 22% for predicting no change", "least_change_taken_as_resolved": "4%"}, "mean coordination number": {"bar": "missed, with an error in a change of 13% (15% among films), against a bar of 10% and 69% for predicting no change", "least_change_taken_as_resolved": "17%"}}}, "atoms_in_the_cell": {"B": 14, "O": 63, "Si": 21}, "density_g_per_cm3": 2.172, "youngs_modulus_gpa": 44.864, "mean_coordination": 3.6, "mean_bond_length_angstrom": 1.535, "formation_energy_ev_per_atom": -2.823, "static_dielectric_constant": 3.8, "refractive_index": 1.477, "tauc_gap_ev": 8.42, "bulk_modulus_gpa": 27.091, "shear_modulus_gpa": 18.327, "electronic_dielectric_constant": 2.159, "hse06_gap_between_levels_at_gamma_ev": 7.381, "failures": [], "structure_from_the_learned_potential": {"cubic_cell_side_angstrom": 11.0, "positions_angstrom": {"B": [[2.804, 3.105, 9.979], [6.137, 10.625, 7.066], [8.346, 10.297, 1.088], [0.258, 8.754, 0.413], [5.694, 3.757, 6.054], [4.838, 1.722, 3.26], [9.053, 8.724, 10.519], [2.209, 5.261, 8.835], [4.83, 9.272, 10.09], [9.742, 4.717, 5.024], [10.427, 10.61, 7.102], [8.218, 1.411, 10.827], [1.13, 6.864, 10.288], [6.262, 7.173, 2.888]], "O": [[9.459, 3.391, 4.858], [5.693, 6.031, 3.419], [0.494, 0.314, 6.615], [10.158, 8.415, 4.167], [2.903, 0.278, 0.688], [6.944, 3.766, 5.501], [10.373, 9.059, 10.43], [5.229, 1.504, 0.093], [8.139, 7.771, 5.859], [1.706, 0.155, 3.031], [8.476, 8.045, 9.503], [8.455, 10.215, 4.89], [4.127, 8.531, 10.983], [7.758, 1.543, 4.281], [4.378, 10.492, 9.653], [6.698, 6.929, 7.938], [5.566, 8.059, 2.138], [10.975, 4.113, 0.317], [9.6, 0.138, 8.056], [0.711, 2.386, 2.072], [2.866, 1.428, 6.472], [8.34, 8.996, 0.681], [10.141, 0.694, 3.396], [8.259, 1.881, 9.545], [2.234, 6.219, 9.808], [5.12, 0.155, 6.331], [1.506, 5.462, 7.681], [1.26, 7.222, 3.256], [8.462, 2.131, 6.872], [5.243, 2.737, 6.861], [7.651, 2.108, 0.856], [5.43, 7.286, 5.618], [4.379, 0.522, 2.801], [7.969, 10.669, 2.34], [1.328, 7.969, 0.065], [6.642, 6.461, 10.617], [7.896, 5.216, 1.765], [8.716, 0.175, 0.092], [10.858, 6.381, 10.108], [3.25, 9.216, 2.347], [2.816, 4.057, 9.013], [5.539, 2.59, 2.465], [6.0, 8.826, 9.598], [4.855, 4.779, 5.781], [2.467, 3.349, 0.29], [1.046, 2.027, 4.659], [0.087, 9.113, 1.728], [6.389, 9.315, 6.925], [4.568, 2.083, 4.538], [10.526, 5.131, 6.06], [0.809, 2.943, 7.032], [8.617, 4.841, 10.335], [3.256, 6.051, 4.289], [10.182, 9.348, 6.627], [1.691, 4.781, 2.374], [7.591, 7.403, 3.084], [9.205, 5.603, 4.158], [3.159, 1.849, 9.578], [6.108, 4.046, 0.28], [9.956, 6.835, 2.056], [6.894, 0.362, 7.928], [3.353, 6.667, 1.717], [10.402, 4.257, 8.648]], "Si": [[3.048, 10.801, 2.23], [4.411, 1.576, 6.081], [6.097, 2.563, 0.942], [4.066, 8.095, 1.522], [1.216, 3.686, 1.27], [7.318, 5.127, 0.248], [0.299, 4.434, 7.308], [8.308, 1.108, 8.111], [6.661, 7.795, 6.55], [3.905, 0.771, 10.518], [8.605, 0.286, 3.689], [1.296, 1.662, 6.21], [8.649, 6.215, 2.783], [4.805, 6.034, 4.777], [10.206, 4.89, 10.117], [6.938, 7.526, 9.431], [2.396, 6.144, 2.914], [9.232, 8.883, 5.399], [10.894, 7.925, 2.833], [8.124, 2.665, 5.393], [0.621, 1.323, 3.279]]}}, "structure_relaxed_by_dft": {"cubic_cell_side_angstrom": 11.018, "positions_angstrom": {"B": [[2.809, 3.109, 9.993], [6.142, 10.631, 7.087], [8.364, 10.312, 1.101], [0.257, 8.779, 0.419], [5.696, 3.763, 6.071], [4.849, 1.726, 3.276], [9.067, 8.743, 10.534], [2.215, 5.278, 8.844], [4.848, 9.288, 10.095], [9.748, 4.726, 5.038], [10.444, 10.629, 7.124], [8.233, 1.414, 10.852], [1.136, 6.887, 10.309], [6.278, 7.178, 2.887]], "O": [[9.465, 3.396, 4.884], [5.712, 6.03, 3.419], [0.486, 0.332, 6.643], [10.184, 8.421, 4.178], [2.924, 0.277, 0.683], [6.956, 3.765, 5.535], [10.39, 9.08, 10.448], [5.249, 1.506, 0.103], [8.16, 7.782, 5.86], [1.698, 0.16, 3.013], [8.489, 8.062, 9.515], [8.488, 10.232, 4.903], [4.153, 8.555, 11.001], [7.764, 1.542, 4.294], [4.405, 10.517, 9.665], [6.721, 6.937, 7.936], [5.571, 8.064, 2.146], [10.981, 4.116, 0.321], [9.608, 0.125, 8.081], [0.694, 2.399, 2.086], [2.863, 1.443, 6.48], [8.349, 9.014, 0.678], [10.149, 0.695, 3.399], [8.262, 1.876, 9.564], [2.235, 6.248, 9.808], [5.121, 0.165, 6.37], [1.514, 5.47, 7.683], [1.259, 7.226, 3.245], [8.467, 2.102, 6.882], [5.239, 2.75, 6.888], [7.667, 2.114, 0.869], [5.452, 7.282, 5.618], [4.367, 0.536, 2.814], [7.981, 10.68, 2.354], [1.332, 7.995, 0.072], [6.657, 6.472, 10.62], [7.905, 5.234, 1.757], [8.737, 0.18, 0.107], [10.88, 6.392, 10.156], [3.263, 9.236, 2.348], [2.818, 4.071, 9.037], [5.553, 2.593, 2.474], [6.008, 8.829, 9.586], [4.858, 4.777, 5.765], [2.449, 3.332, 0.287], [1.037, 2.018, 4.667], [0.078, 9.133, 1.738], [6.39, 9.323, 6.91], [4.599, 2.079, 4.563], [10.524, 5.148, 6.081], [0.797, 2.96, 7.032], [8.629, 4.848, 10.349], [3.27, 6.065, 4.271], [10.205, 9.366, 6.633], [1.703, 4.786, 2.363], [7.607, 7.409, 3.089], [9.224, 5.599, 4.149], [3.188, 1.857, 9.591], [6.122, 4.05, 0.279], [9.971, 6.85, 2.055], [6.908, 0.332, 7.962], [3.354, 6.686, 1.701], [10.432, 4.279, 8.67]], "Si": [[3.05, 10.822, 2.229], [4.413, 1.584, 6.107], [6.111, 2.571, 0.951], [4.075, 8.113, 1.519], [1.207, 3.688, 1.269], [7.327, 5.139, 0.241], [0.295, 4.452, 7.319], [8.315, 1.093, 8.133], [6.679, 7.804, 6.548], [3.928, 0.776, 10.531], [8.614, 0.287, 3.701], [1.289, 1.671, 6.223], [8.667, 6.222, 2.781], [4.816, 6.039, 4.771], [10.22, 4.904, 10.14], [6.952, 7.535, 9.432], [2.402, 6.154, 2.899], [9.257, 8.894, 5.409], [10.909, 7.938, 2.836], [8.131, 2.662, 5.41], [0.612, 1.324, 3.282]]}}, "run_times": ["melt and quench on the learned potential PET-MAD-S 1.6 (with VASP's single points, to correct its pressure), 2 runs (98 atoms): 6,881 to 7,261 s each on 4 vCPUs (AMD EPYC).", "r²SCAN+rVV10 relaxation in VASP, 6 runs (98 to 103 atoms): 209 to 1,478 s each on 16 vCPUs (AMD EPYC, Intel Xeon).", "r²SCAN response to a field in VASP, 4 runs (98 to 103 atoms): 693 to 1,328 s each on 16 vCPUs (AMD EPYC, Intel Xeon).", "r²SCAN response to a field in VASP (again, by damped steps, as the Born charges had missed their sum rule), 3 runs (98 to 103 atoms): 842 to 2,381 s each on 16 vCPUs (AMD EPYC, Intel Xeon).", "r²SCAN+rVV10 force constants in VASP, 4 runs (98 to 103 atoms): 321 to 613 s each on 16 vCPUs (AMD EPYC, Intel Xeon).", "r²SCAN+rVV10 elastic constants in VASP, 6 runs (98 to 103 atoms): 625 to 2,068 s each on 16 vCPUs (AMD EPYC, Intel Xeon).", "HSE06 levels in VASP, 4 runs (98 to 103 atoms): 84 to 139 s each on 16 vCPUs (AMD EPYC).", "r²SCAN optical spectrum in VASP, 4 runs (98 to 103 atoms): 345 to 473 s each on 16 vCPUs (AMD EPYC, Intel Xeon).", "melt and quench on the learned potential PET-MAD-S 1.6, 4 runs (98 to 103 atoms): 3,128 to 8,639 s each on 4 vCPUs (AMD EPYC, Intel Xeon)."]}